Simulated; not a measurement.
{"formula": "C13H22O2", "space_group": "P2_1", "property": "orbital make-up of the electronic states", "method": {"name": "r²SCAN+rVV10, with Löwdin's projections of the states", "program": "our DFT code", "known_error": "In our tests on 61 crystals, our DFT code and VASP agreed within 0.05 eV on a centre and 1 point on a share nine times in ten, but another choice of orbitals often changes a share by 10 to 60% of itself, and typically moves a centre by 0.1 eV, or by 0.3 for an early metal's d and 0.7 for a metal's p."}, "notes": ["Our DFT code projects the states on free atoms' orbitals, made orthogonal by Löwdin's method, and our own script averages over energy, so counts and shares are approximate.", "A shell's centre is the mean energy of the middle 80% of its filled states, over all its element's atoms, and its marks are the means around their 10% and 90% points. Its count includes its share of the bonds, so a formally empty shell has one too.", "What a shell has below the lowest energy that is counted, as in the 2s bands of N, O and F, is left out, so its count can be short.", "Energies are from the valence-band top, and states are counted down to −12 eV. A shell may have gaps between its marks, so its centre is a mean and needn't be a level. Weight in a distant band can pull a mark far out, and the centre too.", "The shares of the highest filled and the lowest empty state are means over any states that are degenerate with them. Those within 0.3 eV can differ, since a flatter band nearby can outweigh that state.", "The rest of the states lies in shells that aren't named, such as most elements' outer s, or in no orbital, as between the atoms.", "The remaining notes are on the crystal's structure and ground state.", "In a crystal of molecules, the gap in r²SCAN+rVV10 was typically 35 to 45% narrower than by G₀W₀ in our tests."], "structure": {"cell": {"a": 7.819, "b": 7.117, "c": 10.13, "beta": 90.27}, "sites": [["C", "2a", 0.0061, 0, 0.2023], ["C", "2a", 0.0255, 0.0969, 0.7371], ["C", "2a", 0.1428, 0.6996, 0.2884], ["C", "2a", 0.1607, 0.3912, 0.8263], ["C", "2a", 0.1611, 0.87, 0.1982], ["C", "2a", 0.1824, 0.2284, 0.7243], ["C", "2a", 0.1958, 0.3066, 0.5826], ["C", "2a", 0.2402, 0.1578, 0.48], ["C", "2a", 0.3107, 0.5217, 0.8329], ["C", "2a", 0.3469, 0.1182, 0.7561], ["C", "2a", 0.3884, 0.9675, 0.6537], ["C", "2a", 0.3915, 0.5693, 0.9437], ["C", "2a", 0.4029, 0.0517, 0.5158], ["H", "2a", -0.0045, 0.0664, 0.2992], ["H", "2a", 0.0081, 0.8804, 0.8636], ["H", "2a", 0.0259, 0.1052, 0.022], ["H", "2a", 0.0371, -0.0186, 0.6661], ["H", "2a", 0.0779, 0.3774, 0.5528], ["H", "2a", 0.1354, 0.0564, 0.4719], ["H", "2a", 0.1481, 0.3268, 0.924], ["H", "2a", 0.1505, 0.7413, 0.3925], ["H", "2a", 0.177, 0.8225, 0.096], ["H", "2a", 0.2481, 0.6011, 0.2721], ["H", "2a", 0.2514, 0.2235, 0.3826], ["H", "2a", 0.276, 0.9506, 0.2229], ["H", "2a", 0.2955, 0.4142, 0.5811], ["H", "2a", 0.2886, 0.8592, 0.6533], ["H", "2a", 0.3353, 0.0554, 0.8541], ["H", "2a", 0.3526, 0.5845, 0.7407], ["H", "2a", 0.3529, 0.5117, 0.0383], ["H", "2a", 0.4269, 0.9424, 0.4422], ["H", "2a", 0.4535, 0.218, 0.7612], ["H", "2a", 0.4975, 0.6677, 0.9443], ["H", "2a", 0.5069, 0.8955, 0.6818], ["H", "2a", 0.5125, 0.1478, 0.5129], ["O", "2a", 0.0239, 0.0178, 0.8667], ["O", "2a", 0.0311, 0.1525, 0.1135]], "relaxed_in": "r²SCAN+rVV10", "starting_structure": "a measured one from the Crystallography Open Database"}, "values": {"filled_shells": {"C 2p": {"electrons_per_atom": 3.0, "centre_eV": -4.15, "lower_mark_eV": -8.4, "upper_mark_eV": -1.0}, "H 1s": {"electrons_per_atom": 0.7, "centre_eV": -4.72, "lower_mark_eV": -9.5, "upper_mark_eV": -1.7}, "O 2p": {"electrons_per_atom": 4.8, "centre_eV": -3.44, "lower_mark_eV": -8.2, "upper_mark_eV": -0.5}}, "shares_within_0.3_eV_of_the_valence_band_top_percent": {"C 2p": 72, "O 2p": 22, "H 1s": 5, "the rest": 2}, "shares_within_0.3_eV_of_the_conduction_band_bottom_percent": {"C 2p": 79, "H 1s": 7, "the rest": 14}, "shares_of_the_highest_filled_state_percent": {"C 2p": 68, "O 2p": 25, "H 1s": 5, "the rest": 2}, "shares_of_the_lowest_empty_state_percent": {"C 2p": 78, "H 1s": 7, "the rest": 15}}, "ground_state": {"method": "r²SCAN+rVV10", "program": "our DFT code", "energy_above_hull_meV_per_atom": 109, "magnetic_order": "none"}, "run_times": {"this_property": ["Our DFT code, r²SCAN+rVV10 single point with density of states (74 atoms, 48 k-points, 336-point k-mesh for the density of states): 5.3 min on 16 vCPUs (Intel Xeon)."]}}